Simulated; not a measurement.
{"series": "Al(CH3)3I* → Al(CH3)3* + I*, on the clean faces of conductors", "what_changes": "the face", "about": "These values are gathered from the members' own records, and the series may have further members that aren't given here. A pair of members is compared in the methods that have both. The methods disagree on it if two put it in opposite orders, each by more than any stated margin, and it's otherwise too close to tell if one is within that margin. Signs are counted likewise. A percentage is null where the mean size is within the margin. Agreement between methods doesn't show that they're right.", "quantities": [{"quantity": "the reaction's energy, in eV", "methods_and_checks": ["Plane-wave PAW DFT. rev-vdW-DF2 made the structures and vibrations, from starts that learned potentials proposed, and r²SCAN+rVV10, optB88-vdW and RPBE are single points on those structures. optB88-vdW is close kin to rev-vdW-DF2, so their agreement shows little, and RPBE has no dispersion, so it binds large fragments too weakly. A star marks what is adsorbed. Each fragment is alone in its cell on a clean face, where a film that grows is crowded and rough. Energies are electronic, with no zero-point energy unless they say so. Against 9 binding energies of H, O and small molecules on Ru, Rh and Ir, derived from measurements, the mean absolute error was 0.33 eV (29% of the mean size) in rev-vdW-DF2, 0.49 (43%) in r²SCAN+rVV10, 0.33 (29%) in optB88-vdW and 0.29 (25%) in RPBE. In rev-vdW-DF2, all of them were too strong. RPBE's error is mostly that of NH₃ and two alkanes, which it binds too weakly or not at all. In rev-vdW-DF2, 7 differences between them of over 0.2 eV (0.61 on average) were 25% off, and 100% had the right sign. So rev-vdW-DF2 missed our pass mark (0.2 eV and 25%, with differences under 50% off and 85% right in sign). Trends between faces are barely tested. No measured case had a halogen, a precursor or a large ligand, or was on Mo or a compound. In all 26 whole reactions that were checked against tabulated enthalpies (of metal halides, carbonyls and RuO₄), all four methods put the way from the gaseous precursor to the film too far uphill, by a mean 1.6 to 1.9 eV a molecule (47% to 57% of the mean size). Their spread doesn't show this error, and how it's shared among the steps is unknown."], "members": [{"member": "Al₃Sc(111)", "rev-vdW-DF2": -0.38, "r²SCAN+rVV10": -0.42, "optB88-vdW": -0.33, "RPBE": -0.22}, {"member": "Al₃Ta(110)", "rev-vdW-DF2": -0.51, "r²SCAN+rVV10": -0.67, "optB88-vdW": -0.36, "RPBE": -0.27}, {"member": "Al₃Ti(110)", "rev-vdW-DF2": -0.37, "r²SCAN+rVV10": -0.53, "optB88-vdW": -0.23, "RPBE": -0.14}, {"member": "Cu(111)", "rev-vdW-DF2": -0.28, "r²SCAN+rVV10": -0.44, "optB88-vdW": -0.22, "RPBE": 0.02}, {"member": "D0₂₃-ZrAl₃(110)", "rev-vdW-DF2": -0.69, "r²SCAN+rVV10": -0.88, "optB88-vdW": -0.55, "RPBE": -0.44}, {"member": "Mo(110)", "note": "Al(CH3)3I* has a pose 1.26 eV lower in rev-vdW-DF2 that counts as broken, though its Al–C distance is only 2.77 Å, so its energy depends on where a bond is taken to end.", "rev-vdW-DF2": -1.24, "r²SCAN+rVV10": -1.36, "optB88-vdW": -1.11, "RPBE": -0.99}, {"member": "Mo(111)", "rev-vdW-DF2": -2.16, "r²SCAN+rVV10": -2.41, "optB88-vdW": -1.97, "RPBE": -1.97}, {"member": "Mo(321)", "rev-vdW-DF2": -1.51, "r²SCAN+rVV10": -1.68, "optB88-vdW": -1.33, "RPBE": -1.3}, {"member": "γ-TiAl(110)", "rev-vdW-DF2": -0.34, "r²SCAN+rVV10": -0.47, "optB88-vdW": -0.21, "RPBE": -0.07}, {"member": "η₂-CuAl(001)", "rev-vdW-DF2": -0.44, "r²SCAN+rVV10": -0.52, "optB88-vdW": -0.38, "RPBE": -0.25}, {"member": "θ-CuAl₂(001)", "rev-vdW-DF2": -0.23, "r²SCAN+rVV10": -0.41, "optB88-vdW": -0.16, "RPBE": -0.06}, {"member": "θ-CuAl₂(101)", "rev-vdW-DF2": -0.38, "r²SCAN+rVV10": -0.55, "optB88-vdW": -0.33, "RPBE": -0.2}], "agreement": {"margin": 0.05, "all methods but RPBE": {"on_each_member's_sign": {"agree": 12, "disagree": 0}, "on_each_pair's_order": {"agree": 47, "disagree": 1, "too_close_to_tell": 18}}, "all methods": {"on_each_member's_sign": {"agree": 11, "disagree": 0, "too_close_to_tell": 1}, "on_each_pair's_order": {"agree": 47, "disagree": 2, "too_close_to_tell": 17}}, "r²SCAN+rVV10 against rev-vdW-DF2": {"on_each_member's_sign": {"agree": 12, "disagree": 0}, "on_each_pair's_order": {"agree": 53, "disagree": 0, "too_close_to_tell": 13}, "mean_difference": -0.151, "mean_absolute_difference_as_percent_of_the_mean_size": 21.2, "mean_absolute_difference_in_changes_between_members_as_percent_of_their_mean_size": 9.7}, "optB88-vdW against rev-vdW-DF2": {"on_each_member's_sign": {"agree": 12, "disagree": 0}, "on_each_pair's_order": {"agree": 51, "disagree": 0, "too_close_to_tell": 15}, "mean_difference": 0.112, "mean_absolute_difference_as_percent_of_the_mean_size": 15.8, "mean_absolute_difference_in_changes_between_members_as_percent_of_their_mean_size": 9.7}, "RPBE against rev-vdW-DF2": {"on_each_member's_sign": {"agree": 11, "disagree": 0, "too_close_to_tell": 1}, "on_each_pair's_order": {"agree": 54, "disagree": 0, "too_close_to_tell": 12}, "mean_difference": 0.22, "mean_absolute_difference_as_percent_of_the_mean_size": 30.9, "mean_absolute_difference_in_changes_between_members_as_percent_of_their_mean_size": 8.4}}}, {"quantity": "the barrier, as the rise from the reactants to the highest of them, the top and the products, in eV", "methods_and_checks": ["Plane-wave PAW DFT. rev-vdW-DF2 made the structures and vibrations, from starts that learned potentials proposed, and r²SCAN+rVV10, optB88-vdW and RPBE are single points on those structures. optB88-vdW is close kin to rev-vdW-DF2, so their agreement shows little, and RPBE has no dispersion, so it binds large fragments too weakly. A star marks what is adsorbed. Each fragment is alone in its cell on a clean face, where a film that grows is crowded and rough. Energies are electronic, with no zero-point energy unless they say so. Against 15 barriers of small molecules on Ru, Rh, Ir and NiAl, derived from measurements (three are those of functionals that match molecular beams, one of them RPBE), the mean absolute error was 0.41 eV (46% of the mean size) in rev-vdW-DF2, 0.50 (55%) in r²SCAN+rVV10, 0.35 (39%) in optB88-vdW and 0.16 (18%) in RPBE. On average rev-vdW-DF2 put the 7 from the gas 0.56 eV (77%) too low, the 5 splittings on the surface 0.29 eV (31%) too low and the 3 recombinations 0.28 eV (22%) too high. In rev-vdW-DF2, 29 differences between them of over 0.2 eV (0.87 on average) were 58% off, and 86% had the right sign. So rev-vdW-DF2 missed our pass mark (0.2 eV and 25%, with differences under 50% off and 85% right in sign). RPBE met it. Trends between faces are barely tested. No measured case had a halogen, a precursor or a large ligand, or was on Mo or a silicide. In all 26 whole reactions that were checked against tabulated enthalpies (of metal halides, carbonyls and RuO₄), all four methods put the way from the gaseous precursor to the film too far uphill, by a mean 1.6 to 1.9 eV a molecule (47% to 57% of the mean size). Their spread doesn't show this error, and how it's shared among the steps is unknown."]}]}